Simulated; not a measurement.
{"formula": "KCu2TcBr8", "space_group": "P-1", "property": "effective masses", "method": {"name": "r²SCAN+rVV10 without spin–orbit coupling or phonons, as the bare bands' conductivity masses, averaged over each edge's carriers at 300 K", "program": "The DFT code and BoltzTraP2 26.3.1"}, "notes": ["A carrier's mass is the harmonic mean over directions.", "The distance to the next band is the least at one k-point, among the states within 0.1 eV of the edge.", "The moments are held in their order, which a real crystal may have lost at 300 K. Another order, even of nearly the same energy, can halve or double a heavy mass.", "The remaining notes are on the crystal's structure and ground state.", "r²SCAN binds monovalent Cu in halides too weakly against divalent Cu and the metal, by 0.3 to 0.5 eV for each Cu atom in our tests against measurement. So it makes the real CuCl, CuBr and CuI unstable, and halides with less Cu too stable.", "Without a U, the gap in r²SCAN+rVV10 of a compound with moments on an open d shell can be several times too narrow.", "r²SCAN+rVV10 can choose the wrong magnetic order, or give one to a crystal that really has none."], "caution": "Some of these results are doubtful; see the notes after them.", "structure": {"cell": {"a": 6.354, "b": 6.791, "c": 8.603, "alpha": 70.52, "beta": 81.05, "gamma": 82.77}, "sites": [["K", "1a", 0, 0, 0], ["Cu", "2i", 0.4788, 0.5182, 0.8124], ["Tc", "1g", 0, 0.5, 0.5], ["Br", "2i", 0.0876, 0.5073, 0.7778], ["Br", "2i", 0.1538, 0.8427, 0.361], ["Br", "2i", 0.358, 0.3014, 0.4581], ["Br", "2i", 0.4926, 0.7773, 0.9486]], "relaxed_in": "r²SCAN+rVV10", "starting_structure": "a calculated one from the Alexandria database"}, "values": {"electron_mass_mₑ": 7.3, "electron_masses_by_direction_mₑ": {"at 2° from b": 3.6, "at 19° from the normal to the ab plane": 10, "at 12° from the normal to the bc plane": 29}, "electron_density_of_states_mass_mₑ": 5.0, "effective_density_of_conduction_states_at_300_K_per_cm3": 2.8e+20, "distance_to_the_next_conduction_band_of_its_spin_eV": 0.78, "hole_mass_mₑ": 6.0, "hole_masses_by_direction_mₑ": {"at 5° from [10−1]": 3.0, "at 13° from the normal to the ac plane": 7.8, "at 25° from [101]": 24}, "hole_density_of_states_mass_mₑ": 6.8, "effective_density_of_valence_states_at_300_K_per_cm3": 4.5e+20, "distance_to_the_next_valence_band_of_its_spin_eV": 0.09}, "ground_state": {"method": "r²SCAN+rVV10", "program": "dft", "energy_above_hull_meV_per_atom": 40, "magnetic_order": "antiferromagnetic"}, "notes_on_the_results": {"notes": ["The gap of these bands, 0.33 eV, is well under HSE06's, 0.88, so their edges may be other states than the real ones, or have other shapes.", "The magnetic cell is twice as large as the crystal's primitive cell. That folds the bands, so the next band can be the same one, brought from another wavevector."], "on_the_method": {"known_error": "We have no test on magnets or on bands as narrow as its electrons' and holes', whose masses depend strongly on the functional, and whose real carriers often hop as small polarons."}}, "run_times": {"this_property": ["r²SCAN+rVV10 single point with band energies, 7 runs (24 atoms, 144 k-points, spin-polarised): from 49 s (bands at 1 k-point) to 3.2 min (bands at 160 k-points) on 16 vCPUs (Intel Xeon), summing to 14 min.", "BoltzTraP2, band interpolation and Boltzmann transport (24 atoms, 14 bands, 298 irreducible k-points): 3 s on 4 vCPUs (AMD EPYC).", "Together these used 3.7 vCPU-hours."]}}